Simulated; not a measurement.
{"formula": "SrLa2ZnO5", "space_group": "I4/mcm", "property": "spin–orbit splittings at the band edges", "method": {"name": "r²SCAN with spin–orbit coupling", "program": "dft", "known_error": "In our tests on 11 semiconductors with no atom heavier than tellurium, r²SCAN's split-off energies were typically 5% under the measured ones (in Carrier and Wei, arXiv:cond-mat/0403409), while its gaps are usually too narrow, and its spin splittings have had only one test against measurement (Sakano et al., arXiv:1205.3005)."}, "notes": ["The bands, and so the gap, were made self-consistent with spin–orbit coupling, with no atom moved.", "The crystal has an inversion, which with time reversal keeps every level twofold, so no band's spins are split.", "Coordinates of k are in the reciprocal axes of the conventional cell.", "The remaining notes are on the crystal's structure and ground state.", "The gap in r²SCAN is typically 20 to 30% too narrow, by our tests."], "values": {"r²SCAN_gap_without_the_coupling_eV": 3.7, "r²SCAN_gap_with_the_coupling_eV": 3.67, "valence_top_at": "Γ", "conduction_bottom_at": "zone-boundary point k = (0, 0, 1)", "valence_spin_splitting_meV": 0, "valence_spin_splitting_coefficient_α_eV_Å": 0, "conduction_spin_splitting_meV": 0, "conduction_spin_splitting_coefficient_α_eV_Å": 0}, "structure": {"cell": {"a": 6.839, "c": 11.403}, "sites": [["Sr", "4a", 0, 0, 0.25], ["La", "8h", 0.1732, 0.6732, 0], ["Zn", "4b", 0, 0.5, 0.25], ["O", "4c", 0, 0, 0], ["O", "16l", 0.1494, 0.6494, 0.3632]], "relaxed_in": "r²SCAN", "starting_structure": "a calculated one from the Alexandria database"}, "ground_state": {"method": "r²SCAN", "program": "dft", "energy_above_hull_meV_per_atom": 36, "magnetic_order": "none"}, "notes_on_the_results": {"notes": ["Without the coupling, neither edge is a threefold level that lies clear of the other bands, so no split-off energy is given."]}, "run_times": {"this_property": ["r²SCAN+SOC single point with band energies (18 atoms, 32 k-points, with a search for the band edges over many further k-points): 18 s on 16 vCPUs (AMD EPYC)."]}}